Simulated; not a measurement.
{"formula": "B4C", "space_group": "Cm", "property": "sound speeds, the Debye temperature, and rough estimates of the thermal conductivity", "method": {"name": "Christoffel's equation for sound, starting from the crystal as relaxed in revTPSS", "program": "VASP 6.6.1", "run_in": "revTPSS", "by_quantity": ["Debye temperature, longitudinal speed of sound, transverse speed of sound: revTPSS, from the elastic constants"], "in_general": "The elastic constants, from strained cells in the ground state's own method, give the speeds and the Debye temperature. Cahill's model gives the conductivity of a glass, and Slack's formula a rough one for the crystal, with no scattering calculated and the anharmonicity guessed from Poisson's ratio. In our test on 51 measured crystals, with r²SCAN's elastic constants, Slack's was typically off by a factor of 2.6, either way. The ground state's own program gives the stresses. Our own scripts fit the elastic constants to them, and apply the published formulas.", "caveats": ["Real boron carbide has mostly B₁₁C icosahedra and C–B–C chains, and is rhombohedral because the C takes different places in different icosahedra. In this ordered monoclinic model it always takes the same."]}, "structure": {"cell": {"a": 8.751, "b": 5.581, "c": 5.033, "beta": 118.75}, "sites": [["B", "2a", 0, 0, 0], ["B", "2a", 0.184, 0, 0.6563], ["B", "2a", 0.3818, 0, 0.6302], ["B", "2a", 0.6933, 0, 0.8076], ["B", "4b", 0.0238, 0.1629, 0.3241], ["B", "4b", 0.132, 0.2569, 0.1182], ["B", "4b", 0.2499, 0.2544, 0.5134], ["B", "4b", 0.3559, 0.1614, 0.303], ["C", "2a", 0.196, 0, 0.9935], ["C", "2a", 0.5711, 0, 0.9217], ["C", "2a", 0.8181, 0, 0.701]], "relaxed_in": "revTPSS", "starting_structure": "a calculated one from the Materials Project"}, "values": {"longitudinal_sound_speed_of_a_polycrystal_in_km/s": 14.06, "shear_sound_speed_of_a_polycrystal_in_km/s": 8.79, "Debye_mean_of_the_sound_speeds_in_km/s": 9.64, "highest_sound_speed_in_any_direction_in_km/s": 15.05, "lowest_sound_speed_in_any_direction_in_km/s": 7.67, "acoustic_impedance_of_a_polycrystal_in_MRayl": 35.9, "Debye_temperature_from_the_elastic_constants_in_K": 1487, "least_lattice_thermal_conductivity_at_300_K_by_Cahill's_model_in_W/(m_K)": 1.87, "lattice_thermal_conductivity_at_300_K_by_Slack's_formula_in_W/(m_K)": 87.3}, "notes_on_the_results": {"notes": ["Sound, from the elastic constants by VASP's revTPSS: in a polycrystal 14.06 km/s lengthwise and 8.79 in shear, from a bulk modulus of 242 GPa, a shear modulus of 197 GPa and a density of 2.55 g/cm³. Its acoustic impedance is 35.9 MRayl.", "The three waves' speeds in km/s are 14.06, 8.55 and 8.51 along a; 14.56, 9.52 and 7.80 along b; 13.88, 9.71 and 8.05 along c. Over all directions they range from 7.67 to 15.05.", "Debye temperature: 1487 K, from a mean speed of 9.64 km/s, which is over the single crystal's directions and weights the slowest waves most.", "Cahill's model gives 1.87 W/(m K) at 300 K for the conductivity that its lattice would have as a glass, which is roughly the least that it could have.", "Slack's formula gives 87 W/(m K) at 300 K, for 15 atoms in the primitive cell and a Grüneisen parameter of 1.21, which is only guessed from Poisson's ratio, 0.18. No scattering of phonons was calculated."]}, "run_times": {"this_calculation": ["The learned potential PET-OMat, finite-difference Hessian to precondition DFT's relaxation, 9 runs (15 atoms): 11 to 14 s each on 4 vCPUs (AMD EPYC), summing to 1.8 min.", "VASP, revTPSS relaxation in a fixed cell for the elastic constants, 9 runs (15 atoms, 180 k-points): from 87 s (2 steps) to 2.7 min (4 steps) on 16 vCPUs (AMD EPYC), summing to 19 min.", "Together these used 5.1 vCPU-hours."]}}